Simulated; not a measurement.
{"formula": "HfSi", "space_group": "Cmcm", "property": "relaxed structure and formation energy", "method": {"name": "r²SCAN", "program": "dft", "known_error": "On alloys and other crystals with few anions or none in our tests, it missed measured formation enthalpies by 0.05 eV per atom and volumes by 1.5% on average. Its competing phases and elements may have used one too. Put on one zero, their energies agreed within 0.13 meV per atom in nine of ten, but about one magnetic run in fifty ended in another state."}, "notes": ["A learned potential took the relaxation's first steps, and DFT finished it. No distortion of lower symmetry was looked for, except any that an order of spins or orbitals brings, so the crystal may be unstable against one.", "The values with spin–orbit coupling rest on a further run, with no atom moved. All the others leave it out.", "The hull is built from a list of measured and predicted phases of these elements, in the same method. Most of those were relaxed by a learned potential and then loosely by DFT, which in a few left the potential's cell as it was.", "In our tests the cohesive energies of 22 transition metals missed by 0.4 eV per atom on average, and a compound carries its elements' errors in proportion.", "The states at the Fermi level are averaged over about 0.1 eV.", "The formation energy is relative to hcp Hf and diamond Si."], "values": {"formation_energy_eV_per_atom": -0.854, "energy_above_hull_meV_per_atom": 0, "cohesive_energy_eV_per_atom": 6.37, "band_gap_eV": 0.0, "states_at_fermi_level_per_eV_per_atom": 0.22, "unenhanced_sommerfeld_coefficient_mJ_per_K2_per_mol_of_atoms": 0.52, "density_g_per_cm3": 10.17, "volume_Å3_per_atom": 16.87, "magnetic_order": "none", "formation_energy_with_spin_orbit_eV_per_atom": -0.859, "band_gap_with_spin_orbit_eV": 0.0, "states_at_fermi_level_with_spin_orbit_per_eV_per_atom": 0.21, "dimensions_of_bonding": 3, "is_polar": false, "nearest_neighbours_Å": {"Si–Si": 2.42, "Hf–Si": 2.7}, "neighbours": {"Hf": "7 Si (1 at 2.70, 4 at 2.71 and 2 at 2.87 Å) and 6 Hf (4 at 3.32 and 2 at 3.41 Å)", "Si": "2 Si at 2.42 Å (101° apart) and 7 Hf (1 at 2.70, 4 at 2.71 and 2 at 2.87 Å)"}, "lowest_mixture_of_other_formulas": [{"formula": "Hf5Si4", "space_group": "P4_12_12", "share_of_atoms": 0.75, "formation_energy_eV_per_atom": -0.844, "structure_is_from": "the Materials Project"}, {"formula": "HfSi2", "space_group": "Cmcm", "share_of_atoms": 0.25, "formation_energy_eV_per_atom": -0.562, "structure_is_from": "the Materials Project"}], "energy_above_that_mixture_meV_per_atom": -81}, "measured": ["Measured on HfSi (FeB type, Pnma): density 10.27 g/cm³.", "Measured on HfSi (Pnma): formation enthalpy -142.26 kJ/mol.", "Measured on HfSi (Pnma): formation enthalpy -34 kcal/mol (298 K, listed as formation energy).", "Measured on HfSi (Pnma): volume 16.97 Å³/atom (diffraction)."], "structure": {"cell": {"a": 3.695, "b": 9.798, "c": 3.727}, "sites": [["Hf", "4c", 0, 0.146, 0.25], ["Si", "4c", 0, 0.4213, 0.25]], "relaxed_in": "r²SCAN", "before_relaxation": {"source": "a calculated one from the Alexandria database", "space_group": "Cmcm", "cell": {"a": 3.729, "b": 9.827, "c": 3.73}, "sites": [["Hf", "4c", 0, 0.1456, 0.25], ["Si", "4c", 0, 0.4206, 0.25]]}}, "notes_on_the_results": {"notes": ["Another structure of this formula, a measured one (COD 1538648) in space group Pnma, lies 3 meV per atom below the crystal, which counts as a tie, and has nearly the same volume.", "The relaxed crystal is itself among the listed phases, one built by analogy with a form of ZrSi.", "No lower state came from starting with parallel spins.", "Its electrons could fill whole bands, but these overlap the next by at least 1.16 eV."]}, "run_times": {"relaxation_and_ground_state": ["The learned potential PET-MAD, first guess at the structure, which DFT may not use (4 atoms): 12 s on 4 vCPUs (AMD EPYC).", "r²SCAN single point, 4 runs (4 atoms): from 5 s (480 k-points, light settings) to 19 s (480 k-points, spin-polarised, light settings) on 4 vCPUs (Intel Xeon), summing to 38 s.", "r²SCAN relaxation (4 atoms, 576 k-points, 5 steps): 21 s on 4 vCPUs (Intel Xeon).", "r²SCAN relaxation (4 atoms, 3,240 k-points, 6 steps): 17 s on 16 vCPUs (AMD EPYC).", "r²SCAN single point with band energies (4 atoms, 672 k-points, bands at 518 k-points): 13 s on 4 vCPUs (AMD EPYC).", "r²SCAN single point with density of states (4 atoms, 2,304 k-points): 15 s on 4 vCPUs (AMD EPYC).", "r²SCAN+SOC single point with density of states (4 atoms, 2,304 k-points): 16 s on 16 vCPUs (AMD EPYC).", "Together these used 15 vCPU-minutes."]}}